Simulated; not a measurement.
{"formula": "AuRhSe4", "space_group": "C2/m", "property": "Bader charges", "method": {"name": "r²SCAN, with Bader's analysis of the density", "program": "our DFT code", "known_error": "In our tests on over 100 crystals, our DFT code's and VASP's mean charges of an element differed by 0.01 e in the median, and by about 0.3 e at most, in perchlorates, where our DFT code's match a calculation with all the electrons."}, "notes": ["Sites are numbered by element in the order of the structure's list, and are given only where an element's atoms differ by 0.05 e or more.", "A Bader charge is not an oxidation state: in a salt it's usually smaller, and in an alloy it also counts how the atoms share the space.", "Our own script averages the atoms' charges, and gives any maximum of the density on a bond between two like atoms of a non-metal or metalloid to those atoms.", "Electrons between the atoms, as in an electride, count as an atom's unless the density has a maximum there.", "The values leave out spin–orbit coupling."], "caution": "The crystal's structure or ground state is in some doubt; see the notes after the results.", "structure": {"cell": {"a": 11.681, "b": 3.732, "c": 6.963, "beta": 122.87}, "sites": [["Au", "2a", 0, 0, 0], ["Rh", "2d", 0, 0.5, 0.5], ["Se", "4i", 0.1129, 0, 0.7854], ["Se", "4i", 0.3384, 0, 0.6195]], "relaxed_in": "r²SCAN", "starting_structure": "a calculated one from the Alexandria database"}, "values": {"mean_charges_e": {"Au": 0.05, "Rh": 0.32, "Se": -0.09}, "charges_of_unlike_sites_e": {"Se1": -0.21, "Se2": 0.02}, "mean_basin_volumes_Å3": {"Au": 22.7, "Rh": 15.6, "Se": 22.3}}, "ground_state": {"method": "r²SCAN", "program": "our DFT code", "energy_above_hull_meV_per_atom": 96, "magnetic_order": "none"}, "notes_on_the_results": {"notes": ["The remaining notes are on the crystal's structure and ground state.", "The crystal lies 96 meV per atom above another structure of this formula, one built by analogy with a form of AuIrSe₄, in space group P2/m.", "The ground state's bands, in r²SCAN, touch or overlap only slightly, and that functional can close a real gap."]}, "run_times": {"this_property": ["Our DFT code, r²SCAN single point with Bader charges (6 atoms, 735 k-points): 49 s on 4 vCPUs (Intel Xeon)."]}}